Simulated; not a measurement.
{"formula": "K2PbI2F2", "space_group": "I4/mmm", "property": "refractive index and optical absorption", "method": {"name": "r²SCAN+rVV10 by independent particles, moved to HSE06's gap, without excitons, local fields, phonons or spin–orbit coupling", "program": "dft", "known_error": "In our tests on 54 crystals with direct gaps over 1.2 eV, it missed the refractive index measured below the gap by 3% on average, while Abbe numbers were about a quarter too high, and absorption near the edge was often only half the measured."}, "notes": ["If p, d or f levels of Pb and I form a band edge, spin–orbit coupling mixes them, which can brighten a weak or forbidden transition, though not one that parity forbids, and can shrink the spread between polarisations.", "The onsets share the error of HSE06's gap. In our tests on ten halides of Tl or Pb, HSE06 without spin–orbit coupling missed the measured gap by 0.3 eV on average, either way.", "In our tests on five halides of Tl or Pb, HSE06's gap with the coupling was 0.4 to 1.0 eV narrower than the measured one.", "Coordinates of k are in the reciprocal axes of the conventional cell.", "The remaining notes are on the crystal's structure and ground state.", "Without spin–orbit coupling, the gap in r²SCAN+rVV10 of a halide of Tl or Pb is typically about 10% too narrow.", "With spin–orbit coupling a gap in r²SCAN+rVV10 is usually too narrow, so it needn't be nearer the real one than the gap without."], "caution": "Some of these results are doubtful; see the notes after them.", "structure": {"cell": {"a": 4.821, "c": 18.037}, "sites": [["K", "4e", 0, 0, 0.3826], ["Pb", "2a", 0, 0, 0], ["I", "4e", 0, 0, 0.1768], ["F", "4c", 0, 0.5, 0]], "relaxed_in": "r²SCAN+rVV10", "starting_structure": "a calculated one from the Alexandria database"}, "values": {"refractive_index_at_long_wavelengths": 1.9, "electronic_permittivity": 3.6, "refractive_index_at_589_nm": 1.97, "refractive_index_at_589_nm_by_polarisation": {"across c": 1.84, "along c": 2.2}, "birefringence_at_long_wavelengths": 0.299, "birefringence_at_589_nm": 0.367, "abbe_number": 18, "onset_of_direct_absorption_at_1_per_μm_eV": 3.93, "onset_above_band_gap_eV": 0.04, "onset_of_direct_absorption_at_10_per_μm_eV": 4.64, "direct_absorption_at_589_nm_per_μm": 0, "efficiency_of_an_ideal_solar_cell_0.5_μm_thick_by_direct_absorption_percent": 0.1}, "ground_state": {"method": "r²SCAN+rVV10", "program": "dft", "energy_above_hull_meV_per_atom": 99, "magnetic_order": "none"}, "notes_on_the_results": {"notes": ["Every transition is moved up by 0.54 eV, which makes the least direct gap 3.90 eV, as in HSE06. That is also its band gap.", "The transition across r²SCAN+rVV10's least direct gap, at the zone-boundary point k = (0.5, 0.5, 0), is weak: its Kane energy 2|p|²/m is 0.89 eV, as a mean over polarisations (1.3 across c and 0.00 along c). The first transition at that point whose mean Kane energy is 1 eV or more lies 0.24 eV higher.", "Some polarisation reaches 1 per μm at 3.91 eV, and at 4.29 eV all of them do, a spread of 0.38 eV. By axis, it is first reached at 3.91 eV across c and 4.29 eV along c.", "Up to 11 eV, the mean ε₂, smoothed by 0.1 eV, has peaks of 11 at 5.1 eV, 4.2 at 7.6 eV and 5.3 at 8.7 eV.", "Spin–orbit coupling, which is left out, narrows the least direct gap by 0.87 eV, and may move the onsets by as much. A solar cell's efficiency could be far from this one."]}, "run_times": {"this_property": ["HSE06 single point with band energies (7 atoms, 25 k-points, bands at 5 k-points): 10 s on 16 vCPUs (Intel Xeon).", "r²SCAN+rVV10 single point with independent-particle optics (7 atoms, 72 k-points, 78 bands, k·p interpolation between the k-points): 40 s on 4 vCPUs (Intel Xeon).", "r²SCAN+rVV10 single point with independent-particle optics (7 atoms, 72 k-points, 1 k-point for the optics, 16 empty bands): 21 s on 4 vCPUs (Intel Xeon).", "Together these used 6.7 vCPU-minutes."]}}